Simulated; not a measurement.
{"formula": "ScRuRhAl", "space_group": "F-43m", "property": "plasma frequency and Fermi velocity", "method": {"name": "r²SCAN", "program": "The DFT code and BoltzTraP2 26.3.1", "known_error": "In our tests on 28 metals, its plasma frequencies missed the measured ones by 13% in the median and were mostly too high, most of all in the magnets Fe and FeSn, at 1.7 and 2.6 times the measured."}, "notes": ["BoltzTraP2 interpolated the bands from 120 irreducible k-points. The sums over the Fermi surface are at 300 K, without spin–orbit coupling. The plasma frequency is Drude's, unscreened. All electrons are taken to have one mean free path λ, which isn't calculated. Correlations that make electrons heavier are left out."], "values": {"plasma_frequency_eV": 5.55, "rms_fermi_velocity_1e5_m_per_s": 5.5, "resistivity_times_mean_free_path_1e-16_ohm_m2": 9.26}, "structure": {"cell": {"a": 6.182}, "sites": [["Sc", "4a", 0, 0, 0], ["Ru", "4c", 0.25, 0.25, 0.25], ["Rh", "4d", 0.75, 0.75, 0.75], ["Al", "4b", 0.5, 0.5, 0.5]], "relaxed_in": "r²SCAN", "starting_structure": "a calculated one from the Open Quantum Materials Database"}, "ground_state": {"method": "r²SCAN", "program": "dft", "energy_above_hull_meV_per_atom": 26, "magnetic_order": "none"}, "notes_on_the_results": {"notes": ["On their own k-mesh, these sums have 0.58 states per eV and atom at the Fermi level."]}, "run_times": {"this_property": ["r²SCAN single point with band energies, 3 runs (4 atoms, 9×9×9 k-mesh): from 7 s (bands at 56 k-points) to 15 s (bands at 320 k-points) on 4 vCPUs, summing to 30 s.", "BoltzTraP2, band interpolation and Boltzmann transport, 2 runs (4 atoms, 3 bands): 8 s (56 irreducible k-points) and 9 s (120 irreducible k-points) on 4 vCPUs (AMD EPYC).", "Together these used 3.1 vCPU-minutes."]}}